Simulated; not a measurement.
{"subject": "Diffusion of Ga along the Σ3 (112)[1-10] symmetric tilt boundary of Mo (bcc)", "series": ["Solutes and the host's own atoms diffusing along the Σ3 (112)[1-10] symmetric tilt boundary of Mo (bcc), in which the moving element changes", "Diffusion of Ga along grain boundaries of Mo (bcc), in which the boundary changes", "Diffusion of Ga along the Σ3 (112)[1-10] symmetric tilt boundary of metals, in which the host changes"], "method": "Plane-wave PAW r²SCAN, at a cutoff of 450 eV, with no spin–orbit coupling, zero-point energy, tunnelling or entropy. The periodic cell has 120 sites and one defect, 8.9 Å from its images. Its size is fixed, as are the atoms at its second boundary, 12.9 Å away. The perfect crystal's cell has 128 sites, and meshes that are about as dense. A learned potential proposed the defect's forms and the hops between them, some of several atoms at once, within about 4.5 Å of the boundary. An optimiser of ours then relaxed on r²SCAN's forces the forms that might be lowest, and the forms and saddles of the lowest routes, aiming at 0.03 eV/Å, on 6 k-points and with a Gaussian smearing of 0.25 eV. Those runs had no spin. It passed by those of the host's hops that the potential, corrected by the case's DFT results, put about 0.3 eV or more under their route's top. Hops in which atoms pass from site to site in a ring round the cell were left out. Each relaxed hop was traced from end to end, in steps that move no atom by more than about 1 Å, so a short one may have no points but its ends and its top. No frequencies were calculated. Each energy is a single point on 30 k-points, with a search for lower electronic states, extrapolated from a smearing of 0.15 eV. There the program solves a few k-points and interpolates to the rest, and the search's trials take a coarser mesh. The other methods are such single points on r²SCAN's deciding structures, on 30 k-points, scaled to their own volume of Mo: PBEsol (300 eV, lengths × 0.9932) and RPBE (300 eV, lengths × 1.008). Lengths, charges and moments are r²SCAN's. A route is a chain of hops that carries Ga on without end, at least partly along the named direction, and its migration barrier is its highest point over that defect's lowest form. A guest and its vacancy or extra atom travel together, within about half the cell's width, so routes on which they part are left out. Each activation energy counts from the lowest state in its own cell, so where the boundary binds the mover it can have a higher one than the crystal and still carry more. An activation energy adds the cost of forming that defect from the lowest state of Ga in the same cell, with the host's atoms taken from or given to the perfect crystal.", "known_errors": "In random cases without a gap, a second search, twice as hard and on another potential, changed the easiest direction's value by 0.03 eV on average (2% of the mean value), and by over 0.1 eV in 4 of 32, and the other direction's by 0.02 eV on average (1% of the mean value), and by over 0.1 eV in 3 of 32. In tests, mostly of metals' grain boundaries, a new search in a cell of about twice the area changed the easiest direction's value by 0.15 eV on average (8% of the mean value), and by over 0.1 eV in 7 of 12, and the other direction's by 0.13 eV on average (6% of the mean value), and by over 0.1 eV in 3 of 11. One ordered boundary or interface at 0 K isn't a real one, which is more disordered and has many routes.", "lab_check": "This sort missed its lab check, of activation energies in metals. Differences between guests in one metal were off by 0.41 eV, or 148% of their measured size. Differences between metals' self-diffusion were off by 0.50 eV, or 54% of their measured size. Most guests' measurements are of the triple product, which includes segregation, and were compared with the route's top over the guest in the perfect crystal. The median of three of our higher-energy boundaries stood for a polycrystal. Each was taken in its easiest direction, though a real polycrystal needs the harder ones too.", "clean_boundary": {"method": "r²SCAN", "crystal": "bcc", "sigma": 3, "disorientation_deg": 60.0, "energy_J_m2": 0.627, "excess_volume_A": 0.07, "work_of_separation_J_m2": 5.64, "roomiest_hole_radius_A": 1.95, "roomiest_hole_radius_in_the_bulk_A": 1.76, "repeat_in_coincidence_cells": 1, "found_by": "A search of 3,682 trials on interatomic potentials, ranked by the learned PET-MAD, varied the grains' slide, the boundary's number of atoms and its repeat, at the crystal's composition. r²SCAN relaxed the lowest candidates, and this is the lowest of those that ended soundly, or the simplest that ties with it."}, "in_the_perfect_crystal": [{"defect": "Ga on a site", "searched": {"PET-MAD": {"starts": 5, "forms": 1}, "r²SCAN": {"forms": 1}}, "forms": [{"form": "A", "Ga": {"neighbours_A": {"Mo": [2.76, 2.76, 2.76, 2.76, 2.76, 2.76, 2.76, 2.76, 3.11, 3.11, 3.11, 3.11, 3.11, 3.11]}, "next_atom_beyond_those_A": 4.46, "Voronoi_volume_A3": 15.9, "from_the_nearest_Mo_site_A": 0.0, "Bader_charge_e": -0.21}, "over_the_lowest_form_eV": {"r²SCAN": 0.0}}], "lowest_form_over_the_lowest_state_of_Ga_here_eV": {"r²SCAN": 0.0, "PBEsol": 0.0, "RPBE": 0.0}}, {"defect": "Ga in place of Mo, with one Mo vacancy", "searched": {"PET-MAD": {"starts": 25, "forms": 5, "paths": 8}, "r²SCAN": {"forms": 2, "paths": 2}}, "forms": [{"form": "A", "Ga": {"neighbours_A": {"Mo": [2.71, 2.71, 2.72, 2.8, 2.8, 2.8, 2.92, 3.0, 3.0, 3.0, 3.22, 3.22, 3.22]}, "next_atom_beyond_those_A": 4.29, "Voronoi_volume_A3": 17.7, "from_the_nearest_Mo_site_A": 0.19, "Bader_charge_e": -0.21}, "emptiest_Mo_site_before_it_was_emptied": {"neighbours_A": {"Mo": [2.73, 2.73, 2.73, 2.73, 2.73, 2.73, 2.73, 2.73, 3.15, 3.15, 3.15, 3.15, 3.15, 3.15]}, "next_atom_beyond_those_A": 4.46, "Voronoi_volume_A3": 15.6}, "nearest_atom_to_that_site_now_A": 2.54, "Ga_to_that_A": 2.54, "over_the_lowest_form_eV": {"r²SCAN": 0.0}}, {"form": "B", "Ga": {"neighbours_A": {"Mo": [2.75, 2.75, 2.75, 2.75, 2.77, 2.77, 2.77, 2.77, 3.1, 3.1, 3.1, 3.1, 3.14]}, "next_atom_beyond_those_A": 4.42, "Voronoi_volume_A3": 16.2, "from_the_nearest_Mo_site_A": 0.02, "Bader_charge_e": -0.3}, "emptiest_Mo_site_before_it_was_emptied": {"neighbours_A": {"Mo": [2.73, 2.73, 2.73, 2.73, 2.73, 2.73, 2.73, 2.73, 3.15, 3.15, 3.15, 3.15, 3.15, 3.15]}, "next_atom_beyond_those_A": 4.46, "Voronoi_volume_A3": 15.6}, "nearest_atom_to_that_site_now_A": 2.71, "Ga_to_that_A": 3.13, "over_the_lowest_form_eV": {"r²SCAN": 0.36}}], "lowest_form_over_the_lowest_state_of_Ga_here_eV": {"r²SCAN": 2.8, "PBEsol": 2.75, "RPBE": 2.51}, "main_hops": [{"hop": 1, "between_forms": ["A", "A"], "atoms_that_move_A": [["Ga", 2.35]], "Ga_at_the_top": {"neighbours_A": {"Mo": [2.65, 2.65, 2.65, 2.65, 2.65, 2.65]}, "next_atom_beyond_those_A": 3.4, "Voronoi_volume_A3": 19.3, "Bader_charge_e": -0.13}, "top_over_its_two_ends_eV": {"r²SCAN": [0.46, 0.46]}, "top_over_the_lowest_form_eV": {"r²SCAN": 0.46}}, {"hop": 2, "between_forms": ["A", "B"], "atoms_that_move_A": [["Mo", 2.69]], "Mo_at_the_top": {"neighbours_A": {"Mo": [2.64, 2.65, 2.66, 2.69, 2.69], "Ga": [2.68]}, "next_atom_beyond_those_A": 3.28, "Voronoi_volume_A3": 19.2, "Bader_charge_e": 0.14}, "top_over_its_two_ends_eV": {"r²SCAN": [1.51, 1.15]}, "top_over_the_lowest_form_eV": {"r²SCAN": 1.51}}], "lowest_route_in_any_direction": {"hops_in_a_repeat": 5, "repeat_A": 2.74, "highest_hop": 2, "migration_barrier_eV": {"r²SCAN": 1.51, "PBEsol": 1.4, "RPBE": 1.36}}}, {"defect": "Ga as an interstitial, or on a site beside an interstitial Mo atom", "not_calculated": "The learned potential put this defect's forms, and any routes that it found, over 1 eV above another's."}], "at_the_boundary": [{"defect": "Ga on a site", "searched": {"PET-MAD": {"starts": 20, "forms": 4}, "r²SCAN": {"forms": 3}}, "forms": [{"form": "A", "Ga": {"height_A": 1.38, "neighbours_A": {"Mo": [2.69, 2.71, 2.72, 2.72, 2.76, 2.77, 2.81, 2.81, 3.04, 3.1, 3.1, 3.13, 3.14]}, "next_atom_beyond_those_A": 3.84, "Voronoi_volume_A3": 16.0, "from_the_nearest_Mo_site_A": 0.05, "Bader_charge_e": -0.26}, "over_the_lowest_form_eV": {"r²SCAN": 0.0}}], "lowest_form_over_the_lowest_state_of_Ga_here_eV": {"r²SCAN": 0.0, "PBEsol": 0.0, "RPBE": 0.0}}, {"defect": "Ga in place of Mo, with one Mo vacancy", "searched": {"PET-MAD": {"starts": 111, "forms": 92, "paths": 242}, "r²SCAN": {"forms": 12, "paths": 10}}, "forms": [{"form": "A", "Ga": {"height_A": 1.37, "neighbours_A": {"Mo": [2.65, 2.68, 2.74, 2.74, 2.79, 2.79, 2.96, 2.96, 2.97, 3.19, 3.29, 3.29]}, "next_atom_beyond_those_A": 3.63, "Voronoi_volume_A3": 17.9, "from_the_nearest_Mo_site_A": 0.21, "Bader_charge_e": -0.22}, "emptiest_Mo_site_before_it_was_emptied": {"height_A": 1.36, "neighbours_A": {"Mo": [2.69, 2.71, 2.71, 2.72, 2.73, 2.73, 2.77, 2.77, 3.13, 3.14, 3.14, 3.17, 3.17]}, "next_atom_beyond_those_A": 3.85, "Voronoi_volume_A3": 15.9}, "nearest_atom_to_that_site_now_A": 2.52, "Ga_to_that_A": 2.52, "over_the_lowest_form_eV": {"r²SCAN": 0.0}}, {"form": "B", "Ga": {"height_A": 1.33, "neighbours_A": {"Mo": [2.66, 2.67, 2.67, 2.84, 2.87, 2.87, 2.88, 2.95, 2.95, 3.04]}, "next_atom_beyond_those_A": 3.34, "Voronoi_volume_A3": 17.9, "from_the_nearest_Mo_site_A": 0.35, "Bader_charge_e": -0.23}, "emptiest_Mo_site_before_it_was_emptied": {"height_A": 1.36, "neighbours_A": {"Mo": [2.69, 2.71, 2.71, 2.72, 2.73, 2.73, 2.77, 2.77, 3.13, 3.14, 3.14, 3.17, 3.17]}, "next_atom_beyond_those_A": 3.85, "Voronoi_volume_A3": 15.9}, "nearest_atom_to_that_site_now_A": 2.38, "Ga_to_that_A": 2.38, "over_the_lowest_form_eV": {"r²SCAN": 0.01}}, {"form": "C", "Ga": {"height_A": 2.52, "neighbours_A": {"Mo": [2.72, 2.73, 2.74, 2.77, 2.78, 2.8, 2.93, 2.97, 3.01, 3.03, 3.2, 3.22, 3.22]}, "next_atom_beyond_those_A": 4.26, "Voronoi_volume_A3": 17.6, "from_the_nearest_Mo_site_A": 0.19, "Bader_charge_e": -0.23}, "emptiest_Mo_site_before_it_was_emptied": {"height_A": 1.36, "neighbours_A": {"Mo": [2.69, 2.71, 2.71, 2.72, 2.73, 2.73, 2.77, 2.77, 3.13, 3.14, 3.14, 3.17, 3.17]}, "next_atom_beyond_those_A": 3.85, "Voronoi_volume_A3": 15.9}, "nearest_atom_to_that_site_now_A": 2.52, "Ga_to_that_A": 2.52, "over_the_lowest_form_eV": {"r²SCAN": 0.19}}, {"form": "D", "Ga": {"height_A": 1.35, "neighbours_A": {"Mo": [2.67, 2.71, 2.71, 2.73, 2.75, 2.8, 2.81, 2.81, 3.02, 3.08, 3.08, 3.13, 3.13]}, "next_atom_beyond_those_A": 3.92, "Voronoi_volume_A3": 15.9, "from_the_nearest_Mo_site_A": 0.09, "Bader_charge_e": -0.3}, "emptiest_Mo_site_before_it_was_emptied": {"height_A": 1.36, "neighbours_A": {"Mo": [2.69, 2.71, 2.71, 2.72, 2.73, 2.73, 2.77, 2.77, 3.13, 3.14, 3.14, 3.17, 3.17]}, "next_atom_beyond_those_A": 3.85, "Voronoi_volume_A3": 15.9}, "nearest_atom_to_that_site_now_A": 2.57, "Ga_to_that_A": 3.78, "over_the_lowest_form_eV": {"r²SCAN": 0.22}}, {"form": "E", "Ga": {"height_A": 1.47, "neighbours_A": {"Mo": [2.68, 2.7, 2.75, 2.77, 2.8, 2.81, 2.91, 2.95, 2.97, 3.02, 3.26, 3.28]}, "next_atom_beyond_those_A": 3.81, "Voronoi_volume_A3": 17.9, "from_the_nearest_Mo_site_A": 0.27, "Bader_charge_e": -0.26}, "emptiest_Mo_site_before_it_was_emptied": {"height_A": 2.61, "neighbours_A": {"Mo": [2.71, 2.71, 2.72, 2.73, 2.73, 2.73, 2.73, 2.76, 3.14, 3.14, 3.14, 3.14, 3.15, 3.19]}, "next_atom_beyond_those_A": 4.44, "Voronoi_volume_A3": 15.6}, "nearest_atom_to_that_site_now_A": 2.45, "Ga_to_that_A": 2.45, "over_the_lowest_form_eV": {"r²SCAN": 0.28}}, {"form": "F", "Ga": {"height_A": 1.17, "neighbours_A": {"Mo": [2.74, 2.75, 2.75, 2.78, 2.78, 2.8, 2.89, 3.03, 3.03, 3.18, 3.2, 3.2]}, "next_atom_beyond_those_A": 3.64, "Voronoi_volume_A3": 18.4, "from_the_nearest_Mo_site_A": 0.2, "Bader_charge_e": -0.23}, "emptiest_Mo_site_before_it_was_emptied": {"height_A": 1.36, "neighbours_A": {"Mo": [2.69, 2.71, 2.71, 2.72, 2.73, 2.73, 2.77, 2.77, 3.13, 3.14, 3.14, 3.17, 3.17]}, "next_atom_beyond_those_A": 3.85, "Voronoi_volume_A3": 15.9}, "nearest_atom_to_that_site_now_A": 2.53, "Ga_to_that_A": 2.53, "over_the_lowest_form_eV": {"r²SCAN": 0.29}}, {"form": "G", "Ga": {"height_A": 2.6, "neighbours_A": {"Mo": [2.73, 2.75, 2.76, 2.76, 2.76, 2.77, 2.77, 2.77, 3.07, 3.1, 3.1, 3.11, 3.13]}, "next_atom_beyond_those_A": 4.42, "Voronoi_volume_A3": 16.2, "from_the_nearest_Mo_site_A": 0.02, "Bader_charge_e": -0.31}, "emptiest_Mo_site_before_it_was_emptied": {"height_A": 1.36, "neighbours_A": {"Mo": [2.69, 2.71, 2.71, 2.72, 2.73, 2.73, 2.77, 2.77, 3.13, 3.14, 3.14, 3.17, 3.17]}, "next_atom_beyond_those_A": 3.85, "Voronoi_volume_A3": 15.9}, "nearest_atom_to_that_site_now_A": 2.56, "Ga_to_that_A": 3.15, "over_the_lowest_form_eV": {"r²SCAN": 0.49}}, {"form": "H", "Ga": {"height_A": 2.61, "neighbours_A": {"Mo": [2.72, 2.72, 2.74, 2.78, 2.78, 2.79, 2.92, 2.96, 2.96, 3.01, 3.21, 3.21, 3.27]}, "next_atom_beyond_those_A": 4.3, "Voronoi_volume_A3": 17.5, "from_the_nearest_Mo_site_A": 0.18, "Bader_charge_e": -0.24}, "emptiest_Mo_site_before_it_was_emptied": {"height_A": 2.61, "neighbours_A": {"Mo": [2.71, 2.71, 2.72, 2.73, 2.73, 2.73, 2.73, 2.76, 3.14, 3.14, 3.14, 3.14, 3.15, 3.19]}, "next_atom_beyond_those_A": 4.44, "Voronoi_volume_A3": 15.6}, "nearest_atom_to_that_site_now_A": 2.55, "Ga_to_that_A": 2.55, "over_the_lowest_form_eV": {"r²SCAN": 0.56}}], "lowest_form_over_the_lowest_state_of_Ga_here_eV": {"r²SCAN": 2.47, "PBEsol": 2.46, "RPBE": 2.23}, "main_hops": [{"hop": 1, "between_forms": ["B", "A"], "atoms_that_move_A": [["Ga", 2.16]], "Ga_at_the_top": {"height_A": 1.25, "neighbours_A": {"Mo": [2.63, 2.63, 2.66, 2.7, 2.7, 2.76, 2.95]}, "next_atom_beyond_those_A": 3.28, "Voronoi_volume_A3": 19.1, "Bader_charge_e": -0.17}, "top_over_its_two_ends_eV": {"r²SCAN": [0.16, 0.17]}, "top_over_the_lowest_form_eV": {"r²SCAN": 0.17}}, {"hop": 2, "between_forms": ["E", "C"], "atoms_that_move_A": [["Ga", 2.26]], "Ga_at_the_top": {"height_A": 1.95, "neighbours_A": {"Mo": [2.64, 2.65, 2.66, 2.66, 2.67, 2.67]}, "next_atom_beyond_those_A": 3.34, "Voronoi_volume_A3": 19.2, "Bader_charge_e": -0.16}, "top_over_its_two_ends_eV": {"r²SCAN": [0.35, 0.44]}, "top_over_the_lowest_form_eV": {"r²SCAN": 0.63}}, {"hop": 3, "between_forms": ["B", "D"], "atoms_that_move_A": [["Mo", 2.43]], "Mo_at_the_top": {"height_A": 0.22, "neighbours_A": {"Mo": [2.6, 2.6, 2.74, 2.74, 2.78, 2.92, 3.18], "Ga": [3.13]}, "next_atom_beyond_those_A": 3.28, "Voronoi_volume_A3": 19.4, "Bader_charge_e": 0.14}, "top_over_its_two_ends_eV": {"r²SCAN": [1.24, 1.02]}, "top_over_the_lowest_form_eV": {"r²SCAN": 1.25}}, {"hop": 4, "between_forms": ["A", "one that isn't listed"], "atoms_that_move_A": [["Mo", 2.42]], "Mo_at_the_top": {"height_A": 0.21, "neighbours_A": {"Mo": [2.59, 2.59, 2.76, 2.76, 2.82], "Ga": [2.84]}, "next_atom_beyond_those_A": 3.15, "Voronoi_volume_A3": 19.6, "Bader_charge_e": 0.17}, "top_over_the_lowest_form_eV": {"r²SCAN": 1.27}}, {"hop": 5, "between_forms": ["F", "D"], "atoms_that_move_A": [["Mo", 2.69]], "Mo_at_the_top": {"height_A": 1.33, "neighbours_A": {"Mo": [2.61, 2.64, 2.64, 2.76, 2.77, 2.88, 3.1, 3.1], "Ga": [3.0]}, "next_atom_beyond_those_A": 3.58, "Voronoi_volume_A3": 19.0, "Bader_charge_e": 0.09}, "top_over_its_two_ends_eV": {"r²SCAN": [1.06, 1.12]}, "top_over_the_lowest_form_eV": {"r²SCAN": 1.35}}, {"hop": 6, "between_forms": ["A", "one that isn't listed"], "atoms_that_move_A": [["Mo", 2.57]], "Mo_at_the_top": {"height_A": 2.04, "neighbours_A": {"Mo": [2.6, 2.63, 2.68, 2.71, 2.73], "Ga": [2.72]}, "next_atom_beyond_those_A": 3.19, "Voronoi_volume_A3": 19.1, "Bader_charge_e": 0.13}, "top_over_the_lowest_form_eV": {"r²SCAN": 1.47}}, {"hop": 7, "between_forms": ["G", "H"], "atoms_that_move_A": [["Mo", 2.63]], "Mo_at_the_top": {"height_A": 1.85, "neighbours_A": {"Mo": [2.63, 2.66, 2.66, 2.69, 2.73], "Ga": [2.68]}, "next_atom_beyond_those_A": 3.16, "Voronoi_volume_A3": 18.9, "Bader_charge_e": 0.11}, "top_over_its_two_ends_eV": {"r²SCAN": [1.09, 1.02]}, "top_over_the_lowest_form_eV": {"r²SCAN": 1.58}}], "lowest_route_along_[1-10]": {"hops_in_a_repeat": 14, "repeat_A": {"[1-10]": 4.46, "[11-1]": 0.0}, "highest_hop": 7, "migration_barrier_eV": {"r²SCAN": 1.58, "PBEsol": 1.49, "RPBE": 1.45}}, "lowest_route_along_[11-1]": {"hops_in_a_repeat": 5, "repeat_A": {"[1-10]": 0.0, "[11-1]": 2.73}, "highest_hop": 5, "migration_barrier_eV": {"r²SCAN": 1.35, "PBEsol": 1.26, "RPBE": 1.21}}}, {"defect": "Ga as an interstitial, or on a site beside an interstitial Mo atom", "not_calculated": "The learned potential put this defect's forms, and any routes that it found, over 1 eV above another's."}], "result": {"in the perfect crystal": {"carried_in_r²SCAN_by": "Ga in place of Mo, with one Mo vacancy", "activation_energy_eV": {"r²SCAN": 4.32, "PBEsol": 4.14, "RPBE": 3.87}}, "along [1-10]": {"carried_in_r²SCAN_by": "Ga in place of Mo, with one Mo vacancy", "activation_energy_eV": {"r²SCAN": 4.05, "PBEsol": 3.95, "RPBE": 3.67}}, "along [11-1]": {"carried_in_r²SCAN_by": "Ga in place of Mo, with one Mo vacancy", "activation_energy_eV": {"r²SCAN": 3.82, "PBEsol": 3.72, "RPBE": 3.43}}, "segregation_energy_eV_negative_if_bound": {"r²SCAN": -0.18, "PBEsol": -0.14, "RPBE": -0.15}, "easiest_top_over_the_lowest_state_in_the_perfect_crystal_eV": {"r²SCAN": 3.64, "PBEsol": 3.58, "RPBE": 3.28}, "easiest_direction_less_the_perfect_crystal_eV": {"r²SCAN": -0.5, "PBEsol": -0.42, "RPBE": -0.44}, "agreement": "The methods agree on the sign. In r²SCAN, PBEsol and RPBE the activation energy is lower along the boundary. They span 0.08 eV, or 16% of the largest.", "with_the_segregation_energy_counted": {"about": "That difference plus the segregation energy is the change in the activation energy of the flux of Ga, while it's dilute and in equilibrium with the perfect crystal. A strongly bound one soon fills its sites, and then gains less.", "easiest_direction_less_the_perfect_crystal_eV": {"r²SCAN": -0.68, "PBEsol": -0.56, "RPBE": -0.59}, "agreement": "The methods agree on the sign. In r²SCAN, PBEsol and RPBE that flux has a lower activation energy along the boundary. They span 0.12 eV, or 18% of the largest."}, "log10_rates": {"about": "The common logarithm of (kT/h) exp(−E/kT), per second, with that activation energy as E. The prefactor is assumed, and entropies and correlation are left out, so it may be off by a few powers of ten.", "at_100_C": {"easiest direction": {"r²SCAN": -38.7, "PBEsol": -37.4, "RPBE": -33.4, "spread": 5.3}, "perfect crystal": {"r²SCAN": -45.5, "PBEsol": -43.0, "RPBE": -39.4, "spread": 6.1}}, "at_400_C": {"easiest direction": {"r²SCAN": -15.5, "PBEsol": -14.7, "RPBE": -12.5, "spread": 3.0}, "perfect crystal": {"r²SCAN": -19.2, "PBEsol": -17.8, "RPBE": -15.8, "spread": 3.4}}}}, "structures": {"of": "Ga in place of Mo, with one Mo vacancy, at the boundary, relaxed in r²SCAN", "cell_A": [[8.9117, 0.0, 0.0], [4.4559, 8.186, 0.0], [0.0, 0.0, 25.8702]], "boundary_at_z_A": 12.94, "symbols": "Mo Mo Mo Mo Mo Mo Mo Mo Mo Mo Mo Mo Mo Mo Mo Mo Mo Mo Mo Mo Mo Mo Mo Mo Mo Mo Mo Mo Mo Mo Mo Mo Mo Mo Mo Mo Mo Mo Mo Mo Mo Mo Mo Mo Mo Mo Mo Mo Mo Mo Mo Mo Mo Mo Mo Mo Mo Mo Mo Mo Mo Mo Mo Mo Mo Mo Mo Mo Mo Mo Mo Mo Mo Mo Mo Mo Mo Mo Mo Mo Mo Mo Mo Mo Mo Mo Mo Mo Mo Mo Mo Mo Mo Mo Mo Mo Mo Mo Mo Mo Mo Mo Mo Mo Mo Mo Mo Mo Mo Mo Mo Mo Mo Mo Mo Mo Mo Mo Ga", "lowest_form_A": [[2.23, 0.47, 0.0], [0.0, 2.27, 1.36], [0.0, 2.27, 24.51], [6.68, 0.47, 0.0], [4.46, 2.27, 1.36], [4.46, 2.27, 24.51], [6.68, 3.2, 0.0], [4.46, 5.0, 1.36], [4.46, 5.0, 24.51], [6.68, 5.92, 0.0], [4.46, 7.73, 1.36], [4.46, 7.73, 24.51], [11.14, 3.2, 0.0], [8.91, 5.0, 1.36], [8.91, 5.0, 24.51], [11.14, 5.92, 0.0], [8.91, 7.73, 1.36], [8.91, 7.73, 24.51], [2.23, 1.38, 2.62], [-0.0, 0.46, 3.91], [2.23, 2.28, 5.19], [-0.0, 1.38, 6.48], [2.23, 0.48, 7.77], [-0.0, 2.27, 9.11], [2.23, 1.37, 10.33], [2.21, 2.27, 12.92], [-0.01, 0.46, 14.23], [2.21, 1.35, 15.54], [-0.0, 2.28, 16.81], [2.22, 0.45, 18.1], [-0.0, 1.35, 19.39], [2.22, 2.27, 20.68], [-0.0, 0.44, 21.96], [2.23, 1.37, 23.25], [6.68, 1.38, 2.62], [4.45, 0.45, 3.91], [6.68, 2.28, 5.19], [4.45, 1.37, 6.5], [6.68, 0.48, 7.77], [4.45, 2.3, 9.06], [6.67, 1.37, 10.33], [4.45, 0.51, 11.58], [6.69, 2.26, 12.92], [4.45, 0.43, 14.29], [6.69, 1.35, 15.54], [4.45, 2.27, 16.81], [6.68, 0.45, 18.1], [4.45, 1.36, 19.39], [6.68, 2.27, 20.68], [4.45, 0.44, 21.97], [6.68, 1.37, 23.25], [6.68, 4.1, 2.62], [4.45, 3.18, 3.91], [6.68, 5.01, 5.2], [4.45, 4.11, 6.5], [6.69, 3.2, 7.77], [4.45, 5.03, 9.07], [6.64, 4.12, 10.34], [4.45, 3.27, 11.58], [6.66, 4.99, 12.95], [4.45, 3.15, 14.27], [6.67, 4.08, 15.52], [4.45, 5.0, 16.78], [6.68, 3.18, 18.1], [4.45, 4.09, 19.39], [6.68, 5.0, 20.68], [4.45, 3.17, 21.96], [6.68, 4.1, 23.25], [6.68, 6.83, 2.62], [4.45, 5.9, 3.91], [6.68, 7.74, 5.19], [4.45, 6.84, 6.47], [6.69, 5.93, 7.78], [4.45, 7.72, 9.01], [6.64, 6.83, 10.37], [6.71, 7.7, 12.93], [4.45, 5.89, 14.16], [6.66, 6.81, 15.53], [4.45, 7.72, 16.79], [6.68, 5.91, 18.09], [4.45, 6.81, 19.39], [6.68, 7.72, 20.68], [4.45, 5.9, 21.96], [6.68, 6.83, 23.25], [11.14, 4.1, 2.62], [8.91, 3.18, 3.91], [11.14, 5.01, 5.2], [8.91, 4.09, 6.5], [11.13, 3.21, 7.77], [8.91, 5.03, 9.07], [11.17, 4.11, 10.34], [8.9, 3.21, 11.58], [11.15, 4.99, 12.95], [8.9, 3.2, 14.29], [11.14, 4.08, 15.52], [8.91, 5.01, 16.82], [11.14, 3.18, 18.1], [8.91, 4.09, 19.39], [11.14, 5.0, 20.68], [8.91, 3.17, 21.96], [11.14, 4.1, 23.25], [11.14, 6.83, 2.62], [8.91, 5.91, 3.91], [11.14, 7.74, 5.19], [8.91, 6.83, 6.49], [11.13, 5.93, 7.78], [8.91, 7.74, 9.07], [11.18, 6.83, 10.38], [8.91, 5.91, 11.57], [11.1, 7.7, 12.93], [8.9, 5.9, 14.28], [11.15, 6.81, 15.53], [8.91, 7.73, 16.81], [11.14, 5.91, 18.09], [8.91, 6.82, 19.39], [11.14, 7.72, 20.68], [8.91, 5.9, 21.96], [11.14, 6.83, 23.25], [-0.0, 0.24, 11.57]], "top_of_the_easiest_route_A": [[2.23, 0.47, 0.0], [0.0, 2.27, 1.36], [0.0, 2.27, 24.51], [6.68, 0.47, 0.0], [4.46, 2.27, 1.36], [4.46, 2.27, 24.51], [6.68, 3.2, 0.0], [4.46, 5.0, 1.36], [4.46, 5.0, 24.51], [6.68, 5.92, 0.0], [4.46, 7.73, 1.36], [4.46, 7.73, 24.51], [11.14, 3.2, 0.0], [8.91, 5.0, 1.36], [8.91, 5.0, 24.51], [11.14, 5.92, 0.0], [8.91, 7.73, 1.36], [8.91, 7.73, 24.51], [2.23, 1.38, 2.62], [-0.0, 0.47, 3.91], [2.22, 2.3, 5.19], [-0.0, 1.41, 6.48], [2.23, 0.51, 7.78], [-0.0, 2.31, 9.11], [2.23, 1.43, 10.33], [2.25, 2.29, 12.88], [2.25, 1.3, 15.56], [-0.0, 2.2, 16.88], [2.23, 0.41, 18.11], [-0.0, 1.33, 19.4], [2.22, 2.24, 20.69], [-0.0, 0.42, 21.96], [2.23, 1.36, 23.26], [6.68, 1.38, 2.62], [4.46, 0.47, 3.91], [6.68, 2.3, 5.19], [4.45, 1.41, 6.49], [6.68, 0.51, 7.78], [4.45, 2.34, 9.05], [6.67, 1.43, 10.33], [4.45, 0.52, 11.58], [6.65, 2.29, 12.89], [4.45, 0.36, 14.24], [6.64, 1.3, 15.56], [4.45, 2.22, 16.82], [6.68, 0.41, 18.11], [4.45, 1.32, 19.39], [6.68, 2.24, 20.68], [4.45, 0.43, 21.96], [6.69, 1.36, 23.26], [6.68, 4.11, 2.62], [4.45, 3.2, 3.91], [6.68, 5.04, 5.19], [4.45, 4.14, 6.49], [6.69, 3.24, 7.78], [4.45, 5.06, 9.06], [6.68, 4.16, 10.34], [4.45, 3.26, 11.6], [6.66, 5.0, 12.98], [4.45, 3.15, 14.3], [6.7, 4.01, 15.53], [4.45, 4.96, 16.82], [6.67, 3.14, 18.11], [4.45, 4.06, 19.38], [6.68, 4.98, 20.68], [4.45, 3.16, 21.97], [6.68, 4.09, 23.25], [6.68, 6.84, 2.62], [4.45, 5.93, 3.9], [6.68, 7.76, 5.2], [4.45, 6.87, 6.49], [6.69, 5.97, 7.78], [4.45, 7.79, 9.05], [6.64, 6.9, 10.38], [4.45, 5.97, 11.59], [6.63, 7.71, 12.99], [4.45, 5.84, 14.32], [6.66, 6.76, 15.54], [4.45, 7.71, 16.76], [6.68, 5.87, 18.1], [4.45, 6.79, 19.37], [6.68, 7.7, 20.68], [4.45, 5.88, 21.96], [6.68, 6.82, 23.26], [11.14, 4.11, 2.62], [8.91, 3.2, 3.91], [11.14, 5.04, 5.19], [8.91, 4.12, 6.5], [11.13, 3.24, 7.78], [8.91, 5.1, 9.07], [11.13, 4.16, 10.34], [8.91, 3.37, 11.62], [11.14, 5.0, 12.98], [8.91, 2.24, 14.26], [11.11, 4.01, 15.53], [8.91, 4.92, 16.77], [11.15, 3.14, 18.11], [8.91, 4.06, 19.4], [11.14, 4.98, 20.68], [8.91, 3.16, 21.96], [11.14, 4.09, 23.25], [11.14, 6.84, 2.62], [8.91, 5.92, 3.91], [11.14, 7.76, 5.2], [8.91, 6.86, 6.48], [11.13, 5.97, 7.78], [8.91, 7.79, 9.07], [11.17, 6.9, 10.38], [8.9, 6.04, 11.62], [11.17, 7.71, 12.99], [8.9, 5.82, 14.29], [11.16, 6.76, 15.54], [8.91, 7.67, 16.81], [11.14, 5.87, 18.1], [8.91, 6.77, 19.38], [11.14, 7.7, 20.68], [8.91, 5.89, 21.97], [11.14, 6.82, 23.26], [-0.01, 0.61, 11.74]]}, "run_times": ["search for forms and paths on the learned potential PET-MAD, 12 runs (119 to 129 atoms): 2 to 3,498 s each on 8 vCPUs (AMD EPYC, Intel Xeon).", "search for forms and paths on the learned potential PET-MAD, 2 runs (119 to 121 atoms): 651 to 2,797 s each on 16 vCPUs (AMD EPYC).", "force constants on the learned potential PET-MAD, from which DFT's optimiser starts, 9 runs (119 to 120 atoms): 26 to 132 s each on 8 vCPUs (AMD EPYC, Intel Xeon).", "r²SCAN relaxations of forms, paths and saddles in the DFT code, 10 runs (119 to 120 atoms): 13 to 123 s each on one H100.", "r²SCAN single point, with a search for lower electronic states, in the DFT code, 21 runs (119 to 128 atoms): 32 to 49 s each on one H100.", "PBEsol stresses of the perfect crystal, for its lattice, in the DFT code (1 atoms): 5 s on 16 vCPUs (AMD EPYC).", "PBEsol single point, with a search for lower electronic states, in the DFT code, 8 runs (119 to 128 atoms): 19 to 24 s each on one H100.", "RPBE stresses of the perfect crystal, for its lattice, in the DFT code (1 atoms): 4 s on 16 vCPUs (AMD EPYC).", "RPBE single point, with a search for lower electronic states, in the DFT code, 8 runs (119 to 128 atoms): 15 to 26 s each on one H100.", "r²SCAN single point, with a search for lower electronic states, in the DFT code (120 atoms): 39 s on one H200.", "PBEsol single point, with a search for lower electronic states, in the DFT code (120 atoms): 22 s on one H200.", "RPBE single point, with a search for lower electronic states, in the DFT code (120 atoms): 23 s on one H200.", "r²SCAN relaxations of forms, paths and saddles in the DFT code, 5 runs (127 to 128 atoms): 398 to 1,197 s each on 8 vCPUs (AMD EPYC 9755).", "r²SCAN single point, with a search for lower electronic states, in the DFT code (128 atoms): 265 s on 16 vCPUs (AMD EPYC).", "PBEsol single point, with a search for lower electronic states, in the DFT code (128 atoms): 143 s on 16 vCPUs (AMD EPYC).", "RPBE single point, with a search for lower electronic states, in the DFT code (128 atoms): 108 s on 16 vCPUs (AMD EPYC)."]}